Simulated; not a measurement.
{"material": "NbO on Si(110)", "family": "metallic compounds on silicon and germanium", "design": {"semiconductor": "Si", "face": "(110)", "contact": "NbO"}, "name": "NbO on Si(110)", "semiconductor": "Si", "semiconductor_face": "(110)", "contact": "NbO", "contact_structure": "relaxed from COD 1010410", "contact_space_group": "Pm-3m", "spin": "none, so any magnetic order is left out", "terminating_element": null, "segregated_element": null, "method": "Periodic cells of alternating semiconductor and contact, each with two interfaces and its own orientation of the contact, which takes the strain. The learned potential PET-MAD chose each cell's endings and arrangement. Our DFT code then relaxed all but the semiconductor's middle in r²SCAN (PAW, 480 eV). A barrier joins r²SCAN's Fermi level to the bulk's HSE06 band edges through the electrostatic potential in that middle, with spin–orbit coupling in the valence edge. It and the interface energy are means of the cell's two interfaces. The interface energy is against the bulk semiconductor and the strained contact, whose strain energy is the learned potential's, at the chemical potentials given, which are in the middle of any range that is left free, and against the pure element for any added atoms. That with no reservoir has each cell at the potentials that favour it least, of those that the two crystals allow. A relaxation has settled once its forces are under 0.12 eV/Å and the next step promises under 0.03 eV, or once they are under 0.35 eV/Å and two steps have gained under 0.03 eV.", "check_against_measurements": {"summary": "This method failed its comparison with measurements on such contacts. Against published barriers of 12 compound contacts on Si and Ge, half of them sputtered nitrides and most with one reading, it was 0.30 eV off (root mean square). The difference between two contacts was 0.36 eV off, which is worse than the 0.26 eV of predicting none, and had the right sign in only 7 of 18 pairs that differ by 0.2 eV or more. Three of the nitrides, including the worst miss, had an amorphous layer at the interface, which the calculation lacks, but it fails without them too. SiGe and interface energies are unchecked. So these values are this method's, and aren't known to be a real contact's.", "properties": {}}, "notes": ["every interface is clean and at 0 K; the search lets the outer 3 to 4 Å of each crystal mix, which for a reactive metal can take up most or all of the contact, as that may be only 11 Å thick", "the search is short and can miss the lowest arrangement, and the barriers have no image lowering or band bending", "the k-mesh is shifted to leave out the zone's centre, so states at a band's very edge aren't sampled; a negative barrier means that the Fermi level lies in the band, and its size is rough", "VASP supplied the band edges' small steps from the k-mesh to the true extrema, and the spin–orbit shift"], "caution": "Some of these results are doubtful; see the notes after them.", "electron_barrier_eV": 0.8, "hole_barrier_eV": 0.32, "hse06_band_gap_eV": 1.12, "interface_energy_J_per_m2": -0.16, "interface_energy_with_no_reservoir_J_per_m2": 2.05, "values_are": "means over the cells", "cells_without_a_result": 0, "barrier_standard_error_eV": 0.33, "barrier_standard_error_is": "from the difference between a cell's two interfaces", "chemical_potentials_against_the_elements_eV": {"Si": 0.0, "Nb": -2.22, "O": -2.22}, "cells": [{"contact_face": "(100)", "contact_strains_percent": [2.0, -3.9], "area_angstrom2": 104.6, "formula": "Nb56O69Si136", "electron_barrier_eV": 0.8, "hole_barrier_eV": 0.32, "interface_energy_J_per_m2": -0.16, "rough_electron_barriers_at_the_semiconductors_upper_and_lower_faces_from_the_field_in_its_middle_eV": [0.47, 1.13], "k_mesh": [4, 2, 1], "largest_force_eV_per_angstrom": 0.105, "relaxation_settled": true, "thickest_mixed_layer_angstrom": 0.7, "contact_atoms": 125, "contact_atoms_over_3.6_angstrom_from_the_semiconductors": 81, "structure_from_the_learned_potential": {"lattice_angstrom": [[-7.693, 5.44, 0.0], [-3.846, -10.879, 0.0], [2.353, -3.11, 41.376]], "species": ["O", "O", "O", "O", "O", "O", "Nb", "Nb", "Nb", "Nb", "Nb", "Nb", "Nb", "Nb", "Nb", "Nb", "Nb", "Nb", "Nb", "Nb", "O", "O", "Nb", "O", "O", "O", "Nb", "O", "O", "O", "Nb", "Nb", "O", "O", "O", "O", "Si", "Si", "Si", "Si", "Si", "Si", "O", "Si", "Si", "O", "Si", "Si", "Si", "Si", "Si", "Si", "Si", "Si", "Si", "Si", "Si", "Si", "Si", "Si", "Si", "Si", "Si", "Si", "Si", "Si", "Si", "Si", "Si", "Si", "Si", "Si", "Si", "Si", "Si", "Si", "Si", "Si", "Si", "Si", "Si", "Si", "Si", "Si", "Si", "Si", "Si", "Si", "Si", "Si", "Si", "Si", "Si", "Si", "Si", "Si", "Si", "Si", "Si", "Si", "Si", "Si", "Si", "Si", "Si", "Si", "Si", "Si", "Si", "Si", "Si", "Si", "Si", "Si", "Si", "Si", "Si", "Si", "Si", "Si", "Si", "Si", "Si", "Si", "Si", "Si", "Si", "Si", "Si", "Si", "Si", "Si", "Si", "Si", "Si", "Si", "Si", "Si", "Si", "Si", "Si", "Si", "Si", "Si", "Si", "Si", "Si", "Si", "Si", "Si", "Si", "Si", "Si", "Si", "Si", "Si", "Si", "Si", "Si", "Si", "Si", "Si", "Si", "Si", "Si", "Si", "Si", "Si", "Si", "Si", "Si", "Si", "Si", "Si", "O", "O", "O", "Nb", "O", "O", "O", "O", "O", "Nb", "O", "O", "O", "O", "O", "Nb", "O", "O", "Nb", "O", "O", "Nb", "Nb", "O", "O", "Nb", "Nb", "Nb", "Nb", "Nb", "Nb", "Nb", "Nb", "O", "O", "O", "O", "O", "O", "O", "O", "O", "O", "O", "O", "Nb", "Nb", "Nb", "Nb", "Nb", "Nb", "Nb", "Nb", "Nb", "Nb", "Nb", "Nb", "Nb", "Nb", "Nb", "Nb", "Nb", "Nb", "O", "O", "O", "O", "O", "O", "O", "O", "O", "O", "O", "O", "O", "O", "O", "O", "O", "O", "Nb", "Nb", "Nb", "Nb", "Nb", "Nb"], "cartesian_positions_angstrom": [[-2.8, -7.449, -15.902], [-8.566, -5.632, -15.895], [-4.716, -3.829, -15.895], [-0.873, -2.006, -15.888], [-6.636, -0.195, -15.88], [-2.797, 1.614, -15.875], [-8.54, -1.146, -15.743], [-2.809, -2.887, -15.718], [-6.626, 4.312, -15.726], [-6.644, -4.726, -15.73], [-4.714, -8.366, -15.704], [-7.537, 1.649, -15.707], [-7.646, -7.467, -15.709], [-5.695, -2.024, -15.714], [-9.5, -3.804, -15.714], [-3.783, -5.652, -15.685], [-4.714, 0.707, -15.697], [-1.848, -0.201, -15.667], [-1.798, -4.74, -13.745], [-7.6, -2.92, -13.715], [-7.62, -7.453, -13.717], [-3.755, -5.648, -13.687], [-5.684, 2.562, -13.692], [-2.763, -2.947, -13.695], [-9.53, -3.818, -13.713], [-6.672, 4.372, -13.707], [-5.689, -6.549, -13.688], [-5.682, -2.031, -13.712], [-8.554, -1.11, -13.708], [-7.578, 1.627, -13.69], [-3.772, -10.137, -13.682], [-3.75, -1.143, -13.673], [-4.735, -8.353, -13.664], [-1.848, -0.207, -13.653], [-6.648, -4.742, -13.688], [-4.722, 0.702, -13.662], [-9.436, 0.546, -11.032], [-5.71, 3.24, -10.983], [-7.516, -2.849, -10.961], [-3.8, -1.755, -10.932], [-6.119, -6.891, -10.923], [-3.713, -9.968, -10.876], [-3.186, -5.611, -10.703], [-1.85, -2.745, -10.086], [-7.666, 4.16, -10.07], [-6.518, 0.287, -10.205], [-7.782, -0.725, -9.973], [-5.408, -3.298, -9.916], [-8.12, -6.159, -9.869], [-9.267, -4.015, -9.859], [-5.656, -9.038, -9.862], [-4.551, -5.576, -9.812], [-5.471, 1.411, -9.626], [-3.522, 0.17, -9.589], [-9.629, -2.766, -7.8], [-3.891, -6.738, -7.759], [-1.949, -2.64, -7.681], [-7.624, 3.971, -7.676], [-3.751, -1.148, -7.607], [-5.737, -8.162, -7.665], [-7.755, -6.927, -7.653], [-5.686, -2.527, -7.698], [-7.743, -1.366, -7.687], [-5.784, 2.538, -7.557], [-5.752, -4.041, -5.84], [-5.789, 1.276, -5.654], [-1.956, -4.074, -5.798], [-5.716, -9.52, -5.757], [-9.619, -4.058, -5.808], [-3.807, 0.066, -5.662], [-7.693, -5.426, -5.818], [0.04, -0.013, -5.802], [-3.854, -5.445, -5.789], [-7.744, -0.008, -5.769], [-3.846, -1.36, -3.846], [-7.693, -6.8, -3.846], [-7.693, 4.08, -3.846], [-3.846, -6.8, -3.846], [-7.693, -1.36, -3.846], [-5.77, -8.159, -3.846], [-5.77, -2.72, -3.846], [-9.616, -2.72, -3.846], [-1.923, -2.72, -3.846], [-5.77, 2.72, -3.846], [-5.77, -9.519, -1.923], [-5.77, -4.08, -1.923], [-9.616, -4.08, -1.923], [-1.923, -4.08, -1.923], [-5.77, 1.36, -1.923], [-3.846, -5.44, -1.923], [-3.846, 0.0, -1.923], [-7.693, 0.0, -1.923], [0.0, 0.0, -1.923], [-7.693, -5.44, -1.923], [-3.846, -6.8, 0.0], [-3.846, -1.36, 0.0], [-7.693, -1.36, 0.0], [-7.693, 4.08, 0.0], [-7.693, -6.8, 0.0], [-1.923, -2.72, 0.0], [-5.77, -8.159, 0.0], [-5.77, 2.72, 0.0], [-9.616, -2.72, 0.0], [-5.77, -2.72, 0.0], [-1.923, -4.08, 1.923], [-5.77, -9.519, 1.923], [-5.77, 1.36, 1.923], [-9.616, -4.08, 1.923], [-5.77, -4.08, 1.923], [0.0, 0.0, 1.923], [-3.846, -5.44, 1.923], [-7.693, -5.44, 1.923], [-7.693, 0.0, 1.923], [-3.846, 0.0, 1.923], [-7.693, 4.08, 3.846], [-3.846, -6.8, 3.846], [-7.693, -6.8, 3.846], [-7.693, -1.36, 3.846], [-3.846, -1.36, 3.846], [-9.616, -2.72, 3.846], [-1.923, -2.72, 3.846], [-5.77, -2.72, 3.846], [-5.77, 2.72, 3.846], [-5.77, -8.159, 3.846], [-9.618, -4.055, 5.794], [-1.923, -4.085, 5.77], [-5.776, -4.088, 5.791], [-5.772, 1.355, 5.795], [-5.775, -9.536, 5.719], [-7.691, -0.013, 5.798], [0.008, 0.011, 5.736], [-3.859, -0.007, 5.755], [-7.715, -5.435, 5.779], [-3.842, -5.442, 5.788], [-5.785, -8.109, 7.561], [-7.682, 4.05, 7.606], [-3.872, -1.362, 7.672], [-1.931, -2.719, 7.688], [-7.727, -6.803, 7.701], [-7.677, -1.372, 7.749], [-9.606, -2.713, 7.756], [-3.842, -6.785, 7.736], [-5.772, -2.758, 7.749], [-5.791, 2.682, 7.761], [-5.763, -9.503, 9.388], [-11.532, -5.415, 9.438], [-1.904, -4.1, 9.608], [-3.904, 0.056, 9.56], [-9.596, -4.103, 9.68], [-7.698, -5.509, 9.679], [-7.717, -0.054, 9.718], [-5.797, -4.113, 9.72], [-3.815, -5.449, 9.709], [-5.848, 1.393, 9.789], [-5.598, -8.164, 11.284], [-1.922, -2.602, 11.395], [-3.919, -1.448, 11.365], [-7.812, 4.31, 11.435], [-7.657, -7.037, 11.513], [-5.87, -2.707, 11.649], [-3.704, -6.823, 11.658], [-7.81, -1.345, 11.738], [-9.611, -2.924, 11.762], [-5.853, 2.775, 11.81], [-1.379, 0.713, 12.366], [-3.691, 0.432, 12.602], [-5.75, -4.353, 13.381], [-1.99, -3.581, 13.494], [-3.632, -5.264, 13.497], [-7.816, 0.329, 13.522], [-7.462, -5.914, 13.515], [-9.258, -4.362, 13.783], [-5.87, 1.613, 13.968], [-4.307, -9.739, 14.378], [-10.528, -5.108, 14.647], [-2.396, -2.548, 14.822], [-8.841, -3.259, 14.944], [-3.436, -0.634, 15.005], [-5.253, -1.428, 14.989], [-4.587, 1.231, 15.037], [-7.121, -6.707, 14.937], [-6.048, -4.004, 15.011], [-8.092, -0.453, 14.993], [-7.068, -2.229, 15.104], [-1.549, 0.222, 15.167], [-4.208, -8.268, 15.04], [-6.878, 2.33, 15.119], [-3.572, -5.53, 15.128], [-8.163, -5.112, 17.014], [-7.004, -6.814, 16.888], [-6.234, -8.723, 17.02], [-0.478, -1.437, 17.018], [-4.266, 1.148, 17.045], [-4.288, -3.324, 17.086], [-10.026, -1.501, 17.093], [-2.351, -2.475, 16.986], [-4.221, -7.972, 16.99], [-6.224, 0.37, 17.19], [-5.212, 3.23, 17.185], [-8.106, -0.533, 17.063], [-6.228, -4.168, 17.072], [-3.45, -5.227, 17.02], [-10.235, -5.662, 16.976], [-8.95, -3.222, 17.085], [-5.226, -1.456, 17.084], [-7.26, 2.175, 17.035], [-1.613, 0.258, 17.198], [-8.125, -0.571, 19.207], [-6.199, -4.23, 19.216], [-4.313, -7.874, 19.197], [-10.034, -6.024, 19.143], [-4.312, 1.224, 19.212], [-2.421, -2.426, 19.171], [-3.339, -5.15, 19.193], [-9.102, -3.284, 19.217], [-7.176, -6.94, 19.145], [-1.424, 0.302, 19.28], [-7.192, 2.183, 19.189], [-5.265, -1.501, 19.228], [-1.429, -4.206, 19.134], [-7.174, -2.402, 19.245], [-5.256, -6.08, 19.002], [-3.316, -9.657, 19.1], [-5.236, 3.074, 19.382], [-3.352, -0.612, 19.123], [-3.264, -5.094, 21.319], [-9.029, -3.269, 21.351], [-7.265, -6.974, 21.314], [-1.356, 0.348, 21.366], [-7.124, 2.162, 21.325], [-5.35, -1.548, 21.361], [-8.129, -0.613, 21.335], [-6.24, -4.149, 21.334], [-4.258, -7.914, 21.329], [-10.039, -6.054, 21.316], [-4.326, 1.288, 21.339], [-2.337, -2.474, 21.325], [-2.376, -6.94, 21.302], [-8.131, -5.112, 21.32], [-6.22, -8.744, 21.325], [-0.45, -1.492, 21.313], [-6.216, 0.312, 21.327], [-4.29, -3.31, 21.32], [-8.131, -0.584, 23.457], [-6.213, -4.218, 23.451], [-4.292, -7.841, 23.448], [-10.06, -6.024, 23.443], [-4.297, 1.223, 23.453], [-2.368, -2.402, 23.451], [-3.326, -5.126, 23.445], [-9.098, -3.304, 23.46], [-7.18, -6.931, 23.432], [-1.398, 0.31, 23.473], [-7.179, 2.14, 23.45], [-5.258, -1.495, 23.467], [-1.412, -4.212, 23.372], [-7.175, -2.403, 23.352], [-5.244, -6.035, 23.481], [-3.33, -9.651, 23.379], [-5.255, 3.042, 23.33], [-3.322, -0.596, 23.508]]}, "structure_relaxed_in_r2scan": {"lattice_angstrom": [[-7.693, 5.44, 0.0], [-3.846, -10.879, 0.0], [2.445, -3.17, 41.189]], "species": ["O", "O", "O", "O", "O", "O", "Nb", "Nb", "Nb", "Nb", "Nb", "Nb", "Nb", "Nb", "Nb", "Nb", "Nb", "Nb", "Nb", "Nb", "O", "O", "Nb", "O", "O", "O", "Nb", "O", "O", "O", "Nb", "Nb", "O", "O", "O", "O", "Si", "Si", "Si", "Si", "Si", "Si", "O", "Si", "Si", "O", "Si", "Si", "Si", "Si", "Si", "Si", "Si", "Si", "Si", "Si", "Si", "Si", "Si", "Si", "Si", "Si", "Si", "Si", "Si", "Si", "Si", "Si", "Si", "Si", "Si", "Si", "Si", "Si", "Si", "Si", "Si", "Si", "Si", "Si", "Si", "Si", "Si", "Si", "Si", "Si", "Si", "Si", "Si", "Si", "Si", "Si", "Si", "Si", "Si", "Si", "Si", "Si", "Si", "Si", "Si", "Si", "Si", "Si", "Si", "Si", "Si", "Si", "Si", "Si", "Si", "Si", "Si", "Si", "Si", "Si", "Si", "Si", "Si", "Si", "Si", "Si", "Si", "Si", "Si", "Si", "Si", "Si", "Si", "Si", "Si", "Si", "Si", "Si", "Si", "Si", "Si", "Si", "Si", "Si", "Si", "Si", "Si", "Si", "Si", "Si", "Si", "Si", "Si", "Si", "Si", "Si", "Si", "Si", "Si", "Si", "Si", "Si", "Si", "Si", "Si", "Si", "Si", "Si", "Si", "Si", "Si", "Si", "Si", "Si", "Si", "Si", "Si", "Si", "O", "O", "O", "Nb", "O", "O", "O", "O", "O", "Nb", "O", "O", "O", "O", "O", "Nb", "O", "O", "Nb", "O", "O", "Nb", "Nb", "O", "O", "Nb", "Nb", "Nb", "Nb", "Nb", "Nb", "Nb", "Nb", "O", "O", "O", "O", "O", "O", "O", "O", "O", "O", "O", "O", "Nb", "Nb", "Nb", "Nb", "Nb", "Nb", "Nb", "Nb", "Nb", "Nb", "Nb", "Nb", "Nb", "Nb", "Nb", "Nb", "Nb", "Nb", "O", "O", "O", "O", "O", "O", "O", "O", "O", "O", "O", "O", "O", "O", "O", "O", "O", "O", "Nb", "Nb", "Nb", "Nb", "Nb", "Nb"], "cartesian_positions_angstrom": [[-2.835, -7.405, -15.754], [-8.605, -5.59, -15.743], [-4.757, -3.785, -15.738], [-0.913, -1.963, -15.74], [-6.678, -0.152, -15.735], [-2.842, 1.662, -15.731], [-8.602, -1.063, -15.61], [-2.842, -2.852, -15.6], [-6.686, 4.379, -15.601], [-6.682, -4.689, -15.594], [-4.76, -8.308, -15.6], [-7.647, 1.66, -15.547], [-7.655, -7.406, -15.546], [-5.706, -1.965, -15.574], [-9.578, -3.782, -15.589], [-3.781, -5.589, -15.551], [-4.76, 0.753, -15.595], [-1.881, -0.152, -15.554], [-1.837, -4.69, -13.58], [-7.646, -2.882, -13.563], [-7.652, -7.406, -13.561], [-3.802, -5.591, -13.579], [-5.72, 2.599, -13.517], [-2.821, -2.896, -13.576], [-9.56, -3.777, -13.581], [-6.704, 4.408, -13.57], [-5.739, -6.51, -13.53], [-5.726, -1.972, -13.576], [-8.598, -1.074, -13.567], [-7.625, 1.668, -13.55], [-3.787, -10.092, -13.548], [-3.815, -1.083, -13.523], [-4.76, -8.303, -13.552], [-1.887, -0.149, -13.562], [-6.678, -4.69, -13.547], [-4.765, 0.756, -13.548], [-9.413, 0.537, -10.909], [-5.721, 3.292, -10.912], [-7.516, -2.844, -10.902], [-3.829, -1.775, -10.888], [-6.152, -6.871, -10.867], [-3.715, -9.914, -10.83], [-3.14, -5.666, -10.638], [-1.839, -2.714, -10.091], [-7.693, 4.206, -10.052], [-6.493, 0.304, -10.246], [-7.735, -0.714, -9.937], [-5.419, -3.335, -9.903], [-8.131, -6.102, -9.818], [-9.284, -3.993, -9.82], [-5.686, -9.031, -9.857], [-4.534, -5.574, -9.779], [-5.452, 1.406, -9.624], [-3.515, 0.171, -9.562], [-9.636, -2.749, -7.781], [-3.9, -6.74, -7.738], [-1.94, -2.653, -7.67], [-7.628, 3.982, -7.672], [-3.75, -1.168, -7.592], [-5.751, -8.163, -7.66], [-7.761, -6.93, -7.635], [-5.682, -2.55, -7.69], [-7.731, -1.366, -7.679], [-5.793, 2.54, -7.562], [-5.749, -4.046, -5.828], [-5.791, 1.276, -5.66], [-1.954, -4.08, -5.795], [-5.72, -9.518, -5.756], [-9.624, -4.055, -5.805], [-3.808, 0.065, -5.659], [-7.698, -5.425, -5.81], [0.034, -0.013, -5.799], [-3.855, -5.444, -5.779], [-7.742, -0.012, -5.767], [-3.846, -1.36, -3.846], [-7.693, -6.8, -3.846], [-7.693, 4.08, -3.846], [-3.846, -6.8, -3.846], [-7.693, -1.36, -3.846], [-5.77, -8.159, -3.846], [-5.77, -2.72, -3.846], [-9.616, -2.72, -3.846], [-1.923, -2.72, -3.846], [-5.77, 2.72, -3.846], [-5.77, -9.519, -1.923], [-5.77, -4.08, -1.923], [-9.616, -4.08, -1.923], [-1.923, -4.08, -1.923], [-5.77, 1.36, -1.923], [-3.846, -5.44, -1.923], [-3.846, 0.0, -1.923], [-7.693, 0.0, -1.923], [0.0, 0.0, -1.923], [-7.693, -5.44, -1.923], [-3.846, -6.8, 0.0], [-3.846, -1.36, 0.0], [-7.693, -1.36, 0.0], [-7.693, 4.08, 0.0], [-7.693, -6.8, 0.0], [-1.923, -2.72, 0.0], [-5.77, -8.159, 0.0], [-5.77, 2.72, 0.0], [-9.616, -2.72, 0.0], [-5.77, -2.72, 0.0], [-1.923, -4.08, 1.923], [-5.77, -9.519, 1.923], [-5.77, 1.36, 1.923], [-9.616, -4.08, 1.923], [-5.77, -4.08, 1.923], [0.0, 0.0, 1.923], [-3.846, -5.44, 1.923], [-7.693, -5.44, 1.923], [-7.693, 0.0, 1.923], [-3.846, 0.0, 1.923], [-7.693, 4.08, 3.846], [-3.846, -6.8, 3.846], [-7.693, -6.8, 3.846], [-7.693, -1.36, 3.846], [-3.846, -1.36, 3.846], [-9.616, -2.72, 3.846], [-1.923, -2.72, 3.846], [-5.77, -2.72, 3.846], [-5.77, 2.72, 3.846], [-5.77, -8.159, 3.846], [-9.621, -4.05, 5.795], [-1.925, -4.077, 5.781], [-5.776, -4.089, 5.793], [-5.772, 1.362, 5.801], [-5.773, -9.533, 5.718], [-7.689, -0.007, 5.795], [0.01, 0.014, 5.731], [-3.858, -0.002, 5.746], [-7.718, -5.433, 5.78], [-3.841, -5.442, 5.791], [-5.786, -8.104, 7.558], [-7.68, 4.061, 7.603], [-3.876, -1.35, 7.661], [-1.93, -2.703, 7.698], [-7.727, -6.796, 7.703], [-7.679, -1.362, 7.742], [-9.605, -2.708, 7.757], [-3.844, -6.776, 7.748], [-5.772, -2.753, 7.747], [-5.791, 2.689, 7.77], [-5.767, -9.49, 9.383], [-11.543, -5.398, 9.424], [-1.899, -4.089, 9.619], [-3.906, 0.062, 9.548], [-9.599, -4.099, 9.677], [-7.693, -5.492, 9.674], [-7.714, -0.048, 9.707], [-5.795, -4.105, 9.723], [-3.811, -5.432, 9.727], [-5.853, 1.4, 9.801], [-5.613, -8.144, 11.282], [-1.928, -2.601, 11.424], [-3.922, -1.447, 11.339], [-7.839, 4.344, 11.425], [-7.678, -7.015, 11.499], [-5.867, -2.707, 11.668], [-3.707, -6.805, 11.68], [-7.8, -1.334, 11.741], [-9.61, -2.916, 11.754], [-5.897, 2.816, 11.809], [-1.375, 0.756, 12.379], [-3.692, 0.394, 12.655], [-5.736, -4.371, 13.385], [-1.952, -3.596, 13.526], [-3.605, -5.248, 13.518], [-7.753, 0.348, 13.534], [-7.466, -5.887, 13.49], [-9.228, -4.349, 13.77], [-5.741, 1.557, 13.888], [-4.284, -9.744, 14.389], [-10.498, -5.109, 14.619], [-2.354, -2.55, 14.837], [-8.787, -3.262, 14.947], [-3.411, -0.627, 15.034], [-5.176, -1.486, 15.016], [-4.48, 1.205, 15.072], [-7.15, -6.734, 14.9], [-6.024, -4.044, 15.027], [-7.982, -0.47, 14.993], [-7.005, -2.257, 15.099], [-1.516, 0.197, 15.177], [-4.185, -8.28, 15.065], [-6.731, 2.284, 15.099], [-3.529, -5.525, 15.152], [-8.098, -5.131, 17.02], [-6.986, -6.855, 16.821], [-6.14, -8.742, 17.026], [-0.431, -1.468, 16.995], [-4.178, 1.162, 17.06], [-4.239, -3.33, 17.079], [-9.959, -1.516, 17.053], [-2.276, -2.514, 16.98], [-4.141, -8.003, 17.03], [-6.138, 0.376, 17.202], [-5.12, 3.226, 17.19], [-8.036, -0.526, 17.061], [-6.185, -4.19, 17.082], [-3.36, -5.215, 17.037], [-10.173, -5.699, 16.962], [-8.926, -3.258, 17.075], [-5.214, -1.47, 17.114], [-7.186, 2.166, 16.974], [-1.506, 0.247, 17.21], [-8.059, -0.584, 19.198], [-6.142, -4.243, 19.202], [-4.245, -7.885, 19.207], [-9.99, -6.047, 19.14], [-4.244, 1.212, 19.207], [-2.34, -2.432, 19.17], [-3.274, -5.168, 19.187], [-9.034, -3.303, 19.195], [-7.108, -6.967, 19.13], [-1.348, 0.294, 19.27], [-7.143, 2.159, 19.155], [-5.188, -1.525, 19.219], [-1.357, -4.211, 19.135], [-7.117, -2.414, 19.166], [-5.215, -6.106, 19.057], [-3.244, -9.681, 19.094], [-5.183, 3.059, 19.356], [-3.279, -0.609, 19.176], [-3.274, -5.142, 21.3], [-9.014, -3.304, 21.334], [-7.143, -6.954, 21.28], [-1.371, 0.297, 21.367], [-7.097, 2.13, 21.285], [-5.209, -1.52, 21.343], [-8.093, -0.606, 21.317], [-6.15, -4.222, 21.319], [-4.228, -7.866, 21.332], [-9.995, -6.042, 21.29], [-4.241, 1.215, 21.314], [-2.311, -2.43, 21.314], [-2.314, -6.954, 21.27], [-8.071, -5.124, 21.276], [-6.16, -8.758, 21.294], [-0.39, -1.508, 21.283], [-6.166, 0.299, 21.29], [-4.232, -3.328, 21.272], [-8.079, -0.601, 23.421], [-6.152, -4.233, 23.42], [-4.227, -7.855, 23.439], [-10.008, -6.03, 23.411], [-4.247, 1.205, 23.42], [-2.325, -2.422, 23.418], [-3.274, -5.139, 23.406], [-9.041, -3.317, 23.418], [-7.116, -6.949, 23.388], [-1.35, 0.302, 23.445], [-7.127, 2.128, 23.397], [-5.198, -1.517, 23.431], [-1.355, -4.225, 23.38], [-7.119, -2.421, 23.384], [-5.19, -6.05, 23.363], [-3.277, -9.663, 23.386], [-5.204, 3.034, 23.367], [-3.27, -0.608, 23.401]]}}], "notes_on_the_results": {"notes": ["at hole barriers under 0.25 eV the Fermi level is inside r²SCAN's own valence band, whose holes may hold the barrier up", "a negative interface energy may mean that the two crystals gain by reacting, or may come from where a free chemical potential was put in its range. The barrier is that of the arrangements found, and another search could give a different one", "the search could add or remove atoms at the chemical potentials given, as if from a reservoir, and the interface energy includes what that gained; had the two crystals been their only source, with pure elements left over, the same cells would give 2.05 J/m², or less if those elements reacted in turn"]}, "run_times": ["structure search with the learned potential PET-MAD, 2 runs (188 to 261 atoms): 989 to 1,268 s each on 16 vCPUs (AMD EPYC).", "r²SCAN relaxation in our DFT code (261 atoms): 2,292 s on 16 vCPUs (Intel Xeon).", "r²SCAN single point in our DFT code (261 atoms): 1,959 s on 16 vCPUs (AMD EPYC)."]}